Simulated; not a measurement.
{"defect": "interstitial H", "place": "3.3 Å inside the electrode from interface 1", "stack": "monoclinic ZrO₂(010) between TiN(001) electrodes with 5.5 more O per nm²", "series": ["Interstitial H, in a stack of monoclinic ZrO₂(010) between TiN(001) electrodes with 5.5 more O per nm², by its depth", "Interstitial H inside the electrode, for monoclinic ZrO₂ between electrodes, by the electrode"], "model": "The clean cell has 300 atoms and an area of 108 Å², with sides of 10.7 and 10.8 Å. It repeats the electrode and the oxide with no vacuum, so it's a shorted capacitor with two interfaces, whose outer planes of metal are 22.0 Å apart. The electrode is 5 atomic planes of rock-salt TiN(001). It's strained by +3.3% and −2.3% in the plane, to fit the oxide, which has r²SCAN's lattice. The oxide has 6 O atoms beyond its formula for each interface. From interface 1 to 2, its planes of 8 cations have 14, 16, 16, 16, 16, 16, 16 and 14 O atoms before, between and after them. The learned potential PET-MAD annealed its faces from 2200 K, with springs that kept the electrode whole and the layers from mixing. r²SCAN took the lowest of 3 such stacks, tried 14 local disturbances on it (none of the last round lowered it by over 0.06 eV), and relaxed its atoms and period. It is one model, and a real interface has many structures.", "method": "Plane-wave PAW DFT, with waves that fade out about a cutoff of 510 eV and end at 561, a shifted 2×2×1 k-mesh and 0.2 eV of Gaussian smearing, extrapolated to none. The meta-GGA r²SCAN relaxed all the atoms. The screened hybrid HSE06, the meta-GGA LAK and the GGA PBEsol are single points on its structures. Each functional's last run had a search for lower electronic states, and a free spin unless a note says otherwise. A hybrid gives the oxide the widest gap of these, and is the least suited to the metal. The learned potential PET-MAD tried it in 14 voids of this region, and relaxed 26 more starts around the best. r²SCAN relaxed 5 of the resulting forms. Before r²SCAN's lowest form was chosen, another learned potential relaxed 64 distortions of the best so far, and r²SCAN relaxed 3 of the new forms that it gave. The lattice is the clean stack's. Every formation energy includes r²SCAN's step to a 4×4×1 mesh, which is +0.11 eV. The oxide's band edges are its bulk's in the same functional, lined up by the potential at its inner atoms. The cell is neutral, so any charge on the defect comes from the electrodes, whose Fermi level sets it. Every value is for this cell's 9.2 × 10¹³ defects per cm², with no correction to a lone defect. Inside the oxide that density favours smaller charges, lowers a positive defect's levels and raises a negative one's. No value has vibrations or temperature.", "known_errors": "Against 10 measured barriers for electrons, in stacks with stoichiometric interfaces, HSE06 was 1.34 eV off on average (42% of their size), mostly too low. That failed our check, as it did no better between like cases than predicting no change. Against 8 measured barriers for electrons, in stacks with oxidised interfaces, HSE06 was 0.80 eV off on average (25% of their size), mostly too low. That failed our check, as it did no better between like cases than predicting no change. A defect's shift of the barrier had the measured sign in 9 of 9 cases in HSE06, as a median over sites, though 7 of those medians were under 0.1 eV. No formation energy or size of a shift was checked. Where this model's barriers differ from a real gate's, a defect inside the oxide can take another charge there, and its energy differs by about its charge times that. In r²SCAN, doubling the cell's area (at one k-point) lowered the formation energies of charged defects inside the oxide by 0.07 to 0.21 eV in HfO₂ (four cases, averaging 3.5% of their mean size) and by 0.4 to 0.5 eV in SiO₂ (three, 23%). It moved two in amorphous Al₂O₃ by −0.1 and +0.7 eV, the second of which had rebuilt the small cell's glass, and two at an interface by up to 0.06 eV. A harder search, from other random starts, agreed within 0.02 eV in 22 of 23 sampled cases, and lowered one O vacancy in a glass by 1.4 eV (23%). Both used only PET-MAD. Further starts from another learned potential lowered 5 of 50 cases by over 0.1 eV, by a median of 0.4 eV (19%) and up to 4.8, and the method says whether this case had those. No search annealed, so a lower form can still be missed, above all in a glass.", "notes": ["It's only metastable here: a relaxation in which the atom left this region gave a lower formation energy, of about 1.39 eV in r²SCAN."], "conventions": "A formation energy exchanges atoms with H₂ molecules. Edges and peaks count from the Fermi level, and the near atoms' places from the defect, with z rising through the oxide from interface 1 to 2. The barrier runs from the Fermi level to the oxide's conduction edge. The bands' shift fades towards a far electrode because the two are shorted. The barrier's shift follows that of the bands back to the nearer interface, and a positive one raises the electrode's effective work function.", "formation_energy_eV": {"HSE06": 2.16, "LAK": 2.3, "r²SCAN": 2.21, "PBEsol": 1.94}, "electron_barrier_of_the_clean_interface_eV": {"HSE06": 1.68, "LAK": 1.42, "r²SCAN": 1.39, "PBEsol": 1.18}, "shift_of_that_barrier_eV": {"HSE06": 0.01, "LAK": 0.01, "r²SCAN": 0.01, "PBEsol": 0.01}, "agreement_of_the_functionals": {"formation_energy": "the same sign in all, with a spread of 0.36 eV, or 17% of its mean size", "shift_of_the_barrier": "within 0.02 eV of zero in all, with a spread of 0.00 eV"}, "relaxed_structure": {"r²SCAN": {"bonds_angstrom": {"H301": {"Ti57": 1.75, "Ti70": 1.76, "Ti91": 1.86, "Ti87": 1.88}}, "largest_move_of_a_host_atom_angstrom": {"within 5 Å": 0.15, "beyond": 0.02}, "near_atoms_angstrom": {"H301": [0.0, 0.0, 0.0], "Ti57": [1.16, 0.85, -1.0], "Ti70": [-1.16, -0.86, -1.01], "Ti91": [-0.85, 1.24, 1.09], "Ti87": [0.86, -1.26, 1.1], "N54": [0.94, -1.38, -1.07], "N58": [-0.94, 1.39, -1.06], "N88": [-1.23, -0.89, 1.29], "N75": [1.24, 0.92, 1.27], "N59": [-3.25, -0.43, -0.98], "N53": [3.24, 0.45, -1.0], "Ti86": [3.24, 0.48, 1.1], "Ti43": [-0.87, 1.28, -3.09], "N27": [1.18, 0.87, -3.14], "N68": [-1.5, -2.95, -1.02], "Ti92": [-3.25, -0.47, 1.12], "N40": [-1.19, -0.85, -3.15]}}}, "other_minima_without_the_electronic_search": {"r²SCAN": [{"eV_higher": 0.04, "bonded_to": "three Ti and one N"}, {"eV_higher": 0.13, "bonded_to": "three Ti and one N"}]}, "electrons": {"HSE06": {"oxide_edges_nearest_the_defect_in_the_clean_stack_eV": {"valence": -3.53, "conduction": 1.68}, "bader_charges": {"H301": -0.41, "Ti57": 1.79, "Ti70": 1.79, "Ti91": 1.94, "Ti87": 1.94}, "their_changes_from_the_clean_stack": {"Ti57": -0.05, "Ti70": -0.05, "Ti91": -0.03, "Ti87": -0.04}, "spin_on_the_near_atoms_muB": 0.0, "shift_of_the_oxide's_bands_eV_by_distance_from_that_interface": {"4 Å": 0.01, "8 Å": 0.0, "11 Å": -0.01, "14 Å": -0.02, "18 Å": -0.02}}, "LAK": {"oxide_edges_nearest_the_defect_in_the_clean_stack_eV": {"valence": -2.86, "conduction": 1.42}, "bader_charges": {"H301": -0.44, "Ti57": 1.82, "Ti70": 1.82, "Ti91": 1.96, "Ti87": 1.96}, "their_changes_from_the_clean_stack": {"Ti57": -0.04, "Ti70": -0.04, "Ti91": -0.02, "Ti87": -0.03}, "spin_on_the_near_atoms_muB": 0.0, "shift_of_the_oxide's_bands_eV_by_distance_from_that_interface": {"4 Å": 0.01, "8 Å": 0.0, "11 Å": -0.01, "14 Å": -0.02, "18 Å": -0.02}}, "r²SCAN": {"oxide_edges_nearest_the_defect_in_the_clean_stack_eV": {"valence": -2.76, "conduction": 1.39}, "bader_charges": {"H301": -0.4, "Ti57": 1.76, "Ti70": 1.76, "Ti91": 1.89, "Ti87": 1.9}, "their_changes_from_the_clean_stack": {"Ti57": -0.04, "Ti70": -0.05, "Ti91": -0.03, "Ti87": -0.03}, "spin_on_the_near_atoms_muB": 0.0, "shift_of_the_oxide's_bands_eV_by_distance_from_that_interface": {"4 Å": 0.01, "8 Å": 0.0, "11 Å": -0.01, "14 Å": -0.02, "18 Å": -0.02}}, "PBEsol": {"oxide_edges_nearest_the_defect_in_the_clean_stack_eV": {"valence": -2.41, "conduction": 1.18}, "bader_charges": {"H301": -0.35, "Ti57": 1.66, "Ti70": 1.65, "Ti91": 1.78, "Ti87": 1.79}, "their_changes_from_the_clean_stack": {"Ti57": -0.05, "Ti70": -0.05, "Ti91": -0.03, "Ti87": -0.04}, "spin_on_the_near_atoms_muB": 0.0, "shift_of_the_oxide's_bands_eV_by_distance_from_that_interface": {"4 Å": 0.01, "8 Å": 0.0, "11 Å": -0.01, "14 Å": -0.02, "18 Å": -0.02}}}, "run_times": ["survey of an interstitial's places with the learned potential PET-MAD (301 atoms): 56 s on 16 vCPUs (Intel Xeon).", "search of the defect's forms with the learned potential PET-MAD (301 atoms): 483 s on 16 vCPUs (AMD EPYC).", "relaxation with r²SCAN, 9 runs (300 to 301 atoms): 106 to 1,342 s each on 16 vCPUs (AMD EPYC, Intel Xeon, Intel Xeon 6975P-C).", "single point with r²SCAN, 4 runs (300 to 301 atoms): 220 to 1,873 s each on 32 vCPUs (AMD EPYC, AMD EPYC 9755).", "relaxations with a learned potential, and not DFT (301 atoms): 11 s on one shared H100.", "single point with HSE06 (300 atoms): 459 s on one H200.", "single point with HSE06 (301 atoms): 299 s on one H100.", "single point with LAK, 2 runs (300 to 301 atoms): 577 to 1,475 s each on 32 vCPUs (AMD EPYC, Intel Xeon).", "single point with PBEsol, 2 runs (300 to 301 atoms): 418 to 1,503 s each on 32 vCPUs (AMD EPYC, AMD EPYC 9755)."]}